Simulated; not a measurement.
{"formula": "Ti2Mn2Co2GeSi", "space_group": "P-4m2", "property": "magnetic ground state among collinear orders", "method": {"name": "r²SCAN", "program": "dft", "known_error": "On insulators without a U in our tests, it told rightly whether a magnet has a net moment or is an antiferromagnet in 124 of 135, missed measured ordered moments by 0.4 μB on average, and gave an order to 9 of 22 that really have none. Its competing phases and elements may have used any of our builds. Put on one zero, their energies agreed within 0.13 meV per atom in nine of ten, but about one magnetic run in fifty ended in another state."}, "notes": ["r²SCAN puts the magnetic metals Cr, Fe and Co too low in energy beside many of their compounds, so one that has been made can seem unstable, most of all where that element is among its competing phases.", "In an intermetallic compound, boride, carbide or silicide of a transition metal, the gap in r²SCAN can be too wide as well as too narrow."], "values": {"magnetic_order": "none", "kind_of_order_is_decided_in_this_method": true, "net_moment_μB_per_formula_unit": 0.0}, "structure": {"cell": {"a": 4.045, "c": 5.727}, "sites": [["Ti", "1a", 0, 0, 0], ["Ti", "1c", 0.5, 0.5, 0.5], ["Mn", "2g", 0, 0.5, 0.2541], ["Co", "2g", 0, 0.5, 0.7451], ["Ge", "1b", 0.5, 0.5, 0], ["Si", "1d", 0, 0, 0.5]], "relaxed_in": "r²SCAN", "starting_structure": "a calculated one from the Open Quantum Materials Database"}, "ground_state": {"method": "r²SCAN", "program": "dft", "energy_above_hull_meV_per_atom": 147}, "notes_on_the_results": {"notes": ["No lower state came from starting with parallel or opposed spins."]}}